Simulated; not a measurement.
{"material": "amorphous Al₅₈Si₃₀Ba₆Y₆ oxide", "family": "amorphous high-κ oxides", "design": {"base": "Al", "second": "Si", "second_percent": 30, "third": "Y", "third_percent": 6, "fourth": "Ba", "fourth_percent": 6, "nitrogen": 0}, "nominal_atomic_percent": {"Al": 22.14, "Ba": 2.29, "O": 61.83, "Si": 11.45, "Y": 2.29}, "method": "One cell of this glass, which learned potentials quenched from the melt and DFT then relaxed. One cell's values scatter about the glass's. Springs kept the hot anions from pairing. So fast a quench leaves more disorder than a real glass has, and the composition may really crystallise or unmix. VASP then calculated the cells in r²SCAN+rVV10 at one k-point, without spin. A cell counts as relaxed if no force is over 0.15 eV/Å. A learned potential proposes how the ions follow a strain or a field, and directions in which it slides are pinned. That can leave one cell's modulus a fifth too high. The moduli are Voigt's averages, an upper bound. Neighbours are counted within 1.32 times the cation's usual distance to its three nearest anions, and their means are over the cations. The mean bond length averages each kind of bond's median. The formation energy is from the elements' crystals and molecules, whose runs had their own cutoff and k-meshes, with no correction. The electrons' responses are plain r²SCAN's. The spectrum is of independent electrons on a finer mesh, with the empty bands raised by HSE06's shift. Tauc's line is fitted where α is 30,000 to 200,000 per cm, and no gap is given where it ends well below the cells' lowest transitions. The index is at 633 nm, from ε∞ in a finite field, with that spectrum's dispersion.", "check_against_measurements": {"summary": "Against measurements on dense films and bulk glasses of oxides and oxynitrides, this method's mean error, and its root-mean-square error in a change, were: density 1% low and 5% (45 cases); Young's modulus 18% low and 21% (29 cases); index 1% high and 3% (34 cases); dielectric constant κ 3% low and 37% (76 cases); Tauc gap 13% low and 23% (31 cases, and 1 with no value). Over amorphous materials of all sorts, they were 1% high and 2% for 50 bond lengths, and 1% high and 13% for 53 coordination numbers. No formation energy or thermal conductivity was compared.", "properties": {"density": {"bar": "met", "least_change_taken_as_resolved": "12%"}, "Young's modulus": {"bar": "missed, with an error in a change of 21% (23% among films), against a bar of 11% and 64% for predicting no change", "least_change_taken_as_resolved": "26%"}, "refractive index": {"bar": "missed, with an error in a change of 4.1% among films, against a bar of 3.5% and 19% for predicting no change", "least_change_taken_as_resolved": "7%"}, "dielectric constant κ": {"bar": "missed, with an error in a change of 37% (45% among films), against a bar of 15% and 90% for predicting no change", "least_change_taken_as_resolved": "57%"}, "Tauc gap": {"bar": "missed, with an error in a change of 23%, against a bar of 9% and 39% for predicting no change", "least_change_taken_as_resolved": "26%"}, "mean bond length": {"bar": "missed, with an error in a change of 2.7% among films, against a bar of 2% and 22% for predicting no change", "least_change_taken_as_resolved": "4%"}, "mean coordination number": {"bar": "missed, with an error in a change of 13% (15% among films), against a bar of 10% and 69% for predicting no change", "least_change_taken_as_resolved": "17%"}}}, "atoms_in_the_cell": {"Al": 22, "Ba": 3, "O": 61, "Si": 11, "Y": 2}, "density_g_per_cm3": 3.212, "youngs_modulus_gpa": 100.88, "mean_coordination": 4.632, "mean_bond_length_angstrom": 1.929, "formation_energy_ev_per_atom": -3.199, "static_dielectric_constant": 7.844, "refractive_index": 1.63, "tauc_gap_ev": 6.121, "bulk_modulus_gpa": 78.2, "shear_modulus_gpa": 39.253, "electronic_dielectric_constant": 2.618, "hse06_gap_between_levels_at_gamma_ev": 5.594, "failures": [], "structure_from_the_learned_potential": {"cubic_cell_side_angstrom": 10.9, "positions_angstrom": {"Al": [[4.139, 2.961, 1.138], [10.368, 2.757, 3.804], [3.467, 5.042, 5.798], [0.921, 6.609, 10.509], [0.091, 0.536, 5.626], [6.991, 6.646, 1.646], [8.639, 8.007, 10.201], [2.454, 3.264, 3.512], [8.528, 8.316, 4.219], [10.889, 9.165, 0.115], [6.697, 1.232, 0.295], [3.064, 0.234, 3.66], [3.493, 0.739, 10.263], [8.308, 7.648, 7.048], [7.143, 10.037, 8.833], [8.119, 9.514, 1.898], [4.809, 5.38, 3.179], [5.099, 0.098, 5.492], [9.841, 5.569, 4.439], [0.202, 3.709, 6.557], [2.252, 9.558, 1.34], [10.668, 10.716, 2.928]], "Ba": [[9.272, 1.568, 8.805], [4.546, 7.757, 10.724], [2.422, 8.264, 5.0]], "O": [[7.389, 0.136, 7.445], [1.604, 8.157, 0.427], [2.391, 6.068, 6.822], [3.759, 4.023, 2.505], [1.253, 3.057, 7.821], [9.987, 3.922, 1.035], [0.175, 5.041, 5.483], [2.431, 6.37, 9.483], [0.209, 5.245, 9.337], [4.901, 4.41, 6.535], [9.985, 1.375, 2.939], [2.824, 2.235, 0.123], [1.283, 5.319, 0.816], [7.517, 0.151, 10.138], [0.278, 2.31, 5.369], [7.526, 8.006, 2.746], [8.344, 8.746, 8.628], [7.798, 2.619, 0.236], [6.323, 3.146, 8.349], [0.782, 3.755, 2.978], [8.477, 9.097, 5.869], [0.602, 10.22, 1.459], [7.19, 7.495, 0.109], [9.672, 3.845, 7.613], [1.877, 8.552, 7.924], [2.732, 3.524, 5.226], [2.761, 0.213, 8.722], [7.096, 2.205, 3.502], [9.183, 6.436, 7.916], [0.393, 10.119, 9.557], [5.277, 6.478, 1.925], [3.494, 10.227, 0.332], [9.308, 0.672, 5.922], [7.723, 5.093, 1.451], [6.841, 10.859, 4.91], [5.104, 1.717, 6.405], [7.21, 3.268, 5.874], [7.03, 0.042, 1.887], [10.417, 5.989, 2.807], [3.716, 3.004, 8.54], [6.593, 7.451, 6.95], [8.591, 4.709, 9.847], [0.76, 10.478, 4.352], [3.765, 6.048, 4.409], [6.315, 4.721, 3.83], [4.895, 0.467, 3.666], [4.88, 9.337, 6.178], [5.456, 1.829, 1.576], [4.857, 3.929, 10.677], [2.502, 1.659, 2.932], [9.304, 9.598, 3.24], [0.882, 0.063, 7.109], [5.193, 1.411, 9.995], [8.976, 3.944, 4.085], [10.32, 7.512, 10.383], [8.863, 6.848, 5.081], [9.115, 9.344, 0.487], [2.921, 9.543, 2.923], [5.612, 9.264, 8.743], [3.224, 0.188, 5.414], [4.22, 7.399, 7.96]], "Si": [[1.477, 10.133, 8.376], [6.172, 1.055, 2.888], [8.446, 4.09, 0.456], [5.383, 8.39, 7.377], [5.858, 3.154, 6.752], [0.151, 4.837, 1.873], [2.652, 7.075, 8.036], [7.993, 10.686, 5.999], [7.339, 3.596, 4.286], [5.088, 2.964, 9.389], [9.629, 5.1, 8.648]], "Y": [[2.027, 3.932, 9.644], [2.82, 1.826, 6.837]]}}, "structure_relaxed_by_dft": {"cubic_cell_side_angstrom": 10.846, "positions_angstrom": {"Al": [[4.208, 2.891, 1.158], [10.318, 2.738, 3.745], [3.472, 5.022, 5.768], [0.943, 6.594, 10.44], [0.11, 0.584, 5.619], [6.937, 6.613, 1.591], [8.627, 8.018, 10.089], [2.459, 3.153, 3.54], [8.428, 8.274, 4.196], [0.025, 9.134, 0.124], [6.694, 1.172, 0.397], [2.83, 0.056, 3.84], [3.508, 0.714, 10.261], [8.258, 7.632, 7.019], [7.094, 10.062, 8.739], [8.107, 9.425, 1.872], [4.774, 5.337, 3.129], [5.005, 0.121, 5.466], [9.767, 5.532, 4.412], [0.269, 3.761, 6.497], [2.284, 9.486, 1.396], [10.63, 10.673, 2.919]], "Ba": [[9.186, 1.649, 8.744], [4.536, 7.736, 10.592], [1.666, 7.603, 4.516]], "O": [[7.285, 0.22, 7.33], [1.62, 8.107, 0.458], [2.353, 6.073, 6.717], [3.774, 3.901, 2.54], [1.276, 3.121, 7.8], [9.971, 3.927, 1.063], [0.231, 5.107, 5.413], [2.414, 6.395, 9.368], [0.215, 5.206, 9.335], [4.91, 4.436, 6.516], [9.892, 1.356, 2.901], [2.853, 2.22, 0.164], [1.346, 5.322, 0.826], [7.487, 0.159, 10.089], [0.24, 2.353, 5.334], [7.479, 7.934, 2.724], [8.33, 8.796, 8.523], [7.784, 2.572, 0.307], [6.352, 3.114, 8.309], [0.813, 3.733, 2.971], [8.238, 9.084, 5.784], [0.637, 10.172, 1.475], [7.192, 7.49, 0.077], [9.65, 3.905, 7.494], [1.798, 8.561, 7.81], [2.71, 3.501, 5.249], [2.777, 0.205, 8.716], [7.006, 2.263, 3.421], [9.136, 6.466, 7.959], [0.404, 10.095, 9.531], [5.226, 6.413, 1.849], [3.525, 10.154, 0.395], [9.263, 0.641, 5.822], [7.718, 5.087, 1.438], [6.8, 0.137, 4.716], [5.089, 1.747, 6.35], [7.206, 3.277, 5.827], [7.018, 10.824, 1.944], [10.463, 6.014, 2.824], [3.76, 3.03, 8.534], [6.568, 7.3, 6.976], [8.57, 4.579, 9.776], [0.797, 10.451, 4.355], [3.667, 5.971, 4.319], [6.304, 4.789, 3.824], [4.74, 0.404, 3.679], [5.117, 9.335, 6.087], [5.425, 1.694, 1.626], [4.943, 3.888, 10.683], [2.334, 1.52, 3.086], [9.313, 9.484, 3.225], [0.831, 0.196, 7.143], [5.197, 1.38, 9.967], [8.941, 3.947, 4.028], [10.295, 7.496, 10.31], [8.913, 6.874, 5.101], [9.107, 9.319, 0.472], [2.815, 9.328, 3.022], [5.606, 9.214, 8.677], [3.174, 0.151, 5.562], [4.168, 7.425, 7.838]], "Si": [[1.463, 10.126, 8.328], [6.145, 0.932, 3.037], [8.426, 4.044, 0.472], [5.399, 8.341, 7.294], [5.858, 3.164, 6.719], [0.214, 4.827, 1.873], [2.605, 7.114, 7.91], [7.89, 10.704, 5.883], [7.292, 3.609, 4.234], [5.136, 2.937, 9.378], [9.598, 5.089, 8.609]], "Y": [[2.077, 3.94, 9.628], [2.835, 1.834, 6.88]]}}, "run_times": ["melt and quench on the learned potential PET-MAD-S 1.6 (with VASP's single points, to correct its pressure), 6 runs (99 to 102 atoms): 4,195 to 5,971 s each on 4 vCPUs (AMD EPYC).", "r²SCAN+rVV10 relaxation in VASP, 6 runs (99 to 102 atoms): 371 to 1,051 s each on 16 vCPUs (AMD EPYC, Intel Xeon).", "r²SCAN response to a field in VASP, 4 runs (99 to 102 atoms): 888 to 1,588 s each on 16 vCPUs (AMD EPYC, Intel Xeon).", "r²SCAN+rVV10 force constants in VASP, 4 runs (99 to 102 atoms): 439 to 695 s each on 16 vCPUs (AMD EPYC, Intel Xeon).", "r²SCAN+rVV10 elastic constants in VASP, 6 runs (99 to 102 atoms): 582 to 1,337 s each on 16 vCPUs (AMD EPYC, Intel Xeon).", "HSE06 levels in VASP, 4 runs (99 to 102 atoms): 131 to 229 s each on 16 vCPUs (AMD EPYC, Intel Xeon).", "r²SCAN optical spectrum in VASP, 4 runs (99 to 102 atoms): 424 to 743 s each on 16 vCPUs (AMD EPYC, Intel Xeon)."]}